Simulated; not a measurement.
{"formula": "Ce7O12", "space_group": "R-3", "property": "Bader charges", "method": {"name": "r²SCAN+U (U = 1 eV on Ce), with Bader's analysis of the density", "program": "our DFT code", "known_error": "In our tests on over 100 crystals, our DFT code's and VASP's mean charges of an element differed by 0.01 e in the median, and by about 0.3 e at most, in perchlorates, where our DFT code's match a calculation with all the electrons."}, "notes": ["Sites are numbered by element in the order of the structure's list, and are given only where an element's atoms differ by 0.05 e or more.", "A Bader charge is not an oxidation state: in a salt it's usually smaller, and in an alloy it also counts how the atoms share the space.", "Our own script averages the atoms' charges, and gives any maximum of the density on a bond between two like atoms of a non-metal or metalloid to those atoms.", "Electrons between the atoms, as in an electride, count as an atom's unless the density has a maximum there.", "The remaining notes are on the crystal's structure and ground state.", "r²SCAN+U can choose the wrong magnetic order, or give one to a crystal that really has none."], "caution": "The crystal's structure or ground state is in some doubt; see the notes after the results.", "values": {"mean_charges_e": {"Ce": 2.26, "O": -1.32}, "charges_of_unlike_sites_e": {"Ce1": 2.36, "Ce2": 2.25}, "mean_basin_volumes_Å3": {"Ce": 17.1, "O": 14.8}}, "structure": {"cell": {"a": 10.349, "c": 9.632}, "sites": [["Ce", "3a", 0, 0, 0], ["Ce", "18f", 0.0461, 0.2549, 0.6525], ["O", "18f", 0.0347, 0.2205, 0.3978], ["O", "18f", 0.0375, 0.2101, 0.8929]], "relaxed_in": "r²SCAN+U (U = 1 eV on Ce)", "starting_structure": "a measured one from the Crystallography Open Database"}, "ground_state": {"method": "r²SCAN+U", "program": "our DFT code", "energy_above_hull_meV_per_atom": 0, "magnetic_order": "ferromagnetic", "kind_of_order_is_decided_in_this_method": false}, "notes_on_the_results": {"notes": ["The remaining notes are on the crystal's structure and ground state.", "The magnetic order is undecided, since the lowest states are too close to rank with confidence.", "The crystal comes out as a metal with its U, which suits insulators: a U favours moments, and an order of charges or orbitals that would open a gap can be missed."]}, "run_times": {"this_property": ["Our DFT code, r²SCAN+U single point with Bader charges (19 atoms, 324 k-points, spin-polarised): 1.7 min on 16 vCPUs (AMD EPYC)."]}}